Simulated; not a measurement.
{"series": "Ions by the loss of X from Al(PH3)X2, in the gas", "what_changes": "the ligand X", "about": "These values are gathered from the members' own records, and the series may have further members that aren't given here. A pair of members is compared in the methods that have both. The methods disagree on it if two put it in opposite orders, each by more than any stated margin, and it's otherwise too close to tell if one is within that margin. Signs are counted likewise. A percentage is null where the mean size is within the margin. Agreement between methods doesn't show that they're right.", "quantities": [{"quantity": "the threshold at 0 K of dissociative attachment, with the electron on what is lost, in eV"}, {"quantity": "the threshold at 0 K of dissociative ionisation, in eV", "methods_and_checks": ["A threshold is the least energy that an electron has to bring for the parts at rest, with no barrier or resonance calculated, and a negative one means that the step gives out energy. Single points in PySCF, in a triple-zeta basis with diffuse functions (quadruple zeta for CCSD(T)), on ωB97X-D3(BJ) structures, with a shared spin–orbit shift and, unless the value is vertical, zero-point energy. A member may never have been made. Each ion has the lowest form that any start reached. Other isomers weren't searched for, and may lie lower. The check that follows covers only the members that are marked as within it. On 16 measured thresholds of dissociative ionisation (of halomethanes, three hydrides and three carbonyls), ωB97M-V is off by a mean of 0.25 eV (2.1%), which passes the limit of 3% that was set beforehand, as do its trends."], "members": [{"member": "e⁻ + AlH2(PH3) → AlH(PH3)⁺ + H + 2 e⁻ (X = H)", "ωB97M-V": 9.26, "PBE0-D3(BJ)": 9.27, "r²SCAN-D4": 9.39, "B2GP-PLYP-D3(BJ)": 9.18, "CCSD(T)": 9.36}, {"member": "e⁻ + AlMe2(PH3) → AlMe(PH3)⁺ + CH3 + 2 e⁻ (X = Me)", "ωB97M-V": 8.75, "PBE0-D3(BJ)": 8.78, "r²SCAN-D4": 8.73, "B2GP-PLYP-D3(BJ)": 8.66, "CCSD(T)": 8.83}, {"member": "e⁻ + AlCl2(PH3) → AlCl(PH3)⁺ + Cl + 2 e⁻ (X = Cl)", "ωB97M-V": 10.95, "PBE0-D3(BJ)": 10.98, "r²SCAN-D4": 11.07, "B2GP-PLYP-D3(BJ)": 10.89, "CCSD(T)": 11.01}], "agreement": {"margin": 0.05, "all methods": {"on_each_member's_sign": {"agree": 3, "disagree": 0}, "on_each_pair's_order": {"agree": 3, "disagree": 0}}, "PBE0-D3(BJ) against ωB97M-V": {"on_each_member's_sign": {"agree": 3, "disagree": 0}, "on_each_pair's_order": {"agree": 3, "disagree": 0}, "mean_difference": 0.0233, "mean_absolute_difference_as_percent_of_the_mean_size": 0.2, "mean_absolute_difference_in_changes_between_members_as_percent_of_their_mean_size": 0.9}, "r²SCAN-D4 against ωB97M-V": {"on_each_member's_sign": {"agree": 3, "disagree": 0}, "on_each_pair's_order": {"agree": 3, "disagree": 0}, "mean_difference": 0.0767, "mean_absolute_difference_as_percent_of_the_mean_size": 0.9, "mean_absolute_difference_in_changes_between_members_as_percent_of_their_mean_size": 6.8}, "B2GP-PLYP-D3(BJ) against ωB97M-V": {"on_each_member's_sign": {"agree": 3, "disagree": 0}, "on_each_pair's_order": {"agree": 3, "disagree": 0}, "mean_difference": -0.0767, "mean_absolute_difference_as_percent_of_the_mean_size": 0.8, "mean_absolute_difference_in_changes_between_members_as_percent_of_their_mean_size": 1.4}, "CCSD(T) against ωB97M-V": {"on_each_member's_sign": {"agree": 3, "disagree": 0}, "on_each_pair's_order": {"agree": 3, "disagree": 0}, "mean_difference": 0.08, "mean_absolute_difference_as_percent_of_the_mean_size": 0.8, "mean_absolute_difference_in_changes_between_members_as_percent_of_their_mean_size": 1.8}}}, {"quantity": "the threshold at 0 K of dissociative attachment, with the electron on what remains, in eV"}]}